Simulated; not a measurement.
{"formula": "HfZrNi2", "space_group": "Amm2", "property": "orbital make-up of the electronic states", "method": {"name": "r²SCAN, with Löwdin's projections of the states", "program": "our DFT code", "known_error": "In our tests on 61 crystals, our DFT code and VASP agreed within 0.05 eV on a centre and 1 point on a share nine times in ten, but another choice of orbitals often changes a share by 10 to 60% of itself, and typically moves a centre by 0.1 eV, or by 0.3 for an early metal's d and 0.7 for a metal's p."}, "notes": ["Our DFT code projects the states on free atoms' orbitals, made orthogonal by Löwdin's method, and our own script averages over energy, so counts and shares are approximate.", "A shell's centre is the mean energy of the middle 80% of its filled states, over all its element's atoms, and its marks are the means around their 10% and 90% points. Its count includes its share of the bonds, so a formally empty shell has one too.", "Energies are from the Fermi level, and states are counted down to −12 eV, or −17 for Hf 5d and Zr 4d. A shell may have gaps between its marks, so its centre is a mean and needn't be a level. Weight in a distant band can pull a mark far out, and the centre too.", "Densities of states are of both spins, and are converged to about 5%, except beside narrow peaks and in dips. Those at the Fermi level are averaged over about 0.1 eV, so beside a steep edge they take in its tail.", "The rest of the states lies in shells that aren't named, such as most elements' outer s, or in no orbital, as between the atoms. Most metals' empty p shells aren't projected on, so their neighbours' counts and shares take in part of that weight.", "These states are calculated without spin–orbit coupling, which would split Hf 5d."], "values": {"filled_shells": {"Hf 5d": {"electrons_per_atom": 3.1, "centre_eV": -2.37, "lower_mark_eV": -4.3, "upper_mark_eV": -0.4}, "Zr 4d": {"electrons_per_atom": 3.2, "centre_eV": -2.33, "lower_mark_eV": -4.3, "upper_mark_eV": -0.4}, "Ni 3d": {"electrons_per_atom": 8.8, "centre_eV": -2.45, "lower_mark_eV": -3.5, "upper_mark_eV": -1.5}}, "states_at_the_fermi_level_per_eV_per_atom": 0.5, "mean_states_per_eV_per_atom_in_ranges_from_the_fermi_level": {"−1.5 to 0 eV": 0.72, "−0.3 to 0 eV": 0.65, "0 to 0.3 eV": 0.52, "0 to 1.5 eV": 0.9}, "shares_at_the_fermi_level_percent": {"Zr 4d": 31, "Hf 5d": 27, "Ni 3d": 20, "the rest": 22}, "states_at_the_fermi_level_per_eV_per_atom_of_its_element": {"Hf 5d": 0.55, "Zr 4d": 0.63, "Ni 3d": 0.2}}, "structure": {"cell": {"a": 4.043, "b": 3.24, "c": 9.928}, "sites": [["Hf", "2a", 0, 0, 0], ["Zr", "2b", 0.5, 0, 0.2776], ["Ni", "2a", 0, 0, 0.7213], ["Ni", "2b", 0.5, 0, 0.5544]], "relaxed_in": "r²SCAN", "starting_structure": "a calculated one from the Alexandria database"}, "ground_state": {"method": "r²SCAN", "program": "our DFT code", "energy_above_hull_meV_per_atom": 1, "magnetic_order": "none"}, "notes_on_the_results": {"notes": ["Within 1.5 eV of the Fermi level the density of states, per eV and atom and averaged over about 0.1 eV, is highest (1.41) at +0.60 eV. Within 1.5 eV of the Fermi level it is lowest (0.50) at +0.05 eV."]}, "run_times": {"this_property": ["Our DFT code, r²SCAN single point with density of states (4 atoms, 1,296 k-points, 7,056-point k-mesh for the density of states): 27 s on 16 vCPUs (AMD EPYC)."]}}